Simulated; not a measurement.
{"material": "I4/mcm Nb₅Si₃(110) on Fm-3m ScSe(100)", "family": "joints between two conductors", "design": {"substrate": "ScSe", "film": "Nb5Si3", "fit": 1}, "method": "One abrupt interface between two stoichiometric slabs in vacuum, at 0 K, with the film strained to the substrate. Indices are on the axes of each space group's standard setting. Each crystal was relaxed beforehand in r²SCAN+rVV10 in VASP. The learned potential PET-MAD ranked its faces and endings, and with D3 chose the arrangement, and but for magnetic metals and some other magnets set the film's thinning and inner displacements and each slab's far face, which DFT holds as they are. r²SCAN+rVV10 in our DFT code (PAW, 480 eV, dipole correction) relaxed up to 6 Å on each side of the interface, and the same atoms of each slab alone, for up to three pairs of endings. The values are those of the pair with the highest work of separation less the cost of its two cuts, which is the potential's less what the bare slabs gain in DFT.", "check_against_measurements": {"summary": "The works were compared with published values for 30 pairs. The 6 pairs of solid elements, whose values rest on estimated surface energies, were 0.27 J/m² off (root mean square), but the 24 of a metal on a carbide, nitride or boride, mostly measured as liquid drops and then raised by 28% (the median by which the solid metals' calculated surface energies exceed their liquids' measured surface tensions), were 1.3 J/m² too high on average, and their differences hardly beat predicting none (1.15 against 1.26 J/m²). The work functions of 41 faces, nearly all of elements, were 0.31 eV off, and 0.11 eV too low on average. Works between other compounds, and the distance, are unchecked. About a fifth of the library was added after this comparison: most of its magnets, ordered alloys and semimetals, every crystal of over 24 atoms, and those with Pr, Nd or a noble gas.", "properties": {"work of separation": {"bar": "missed, with an error in a change of 1.18 J/m², against a bar of 0.45 and 1.44 for predicting no change", "least_change_taken_as_resolved": "1.45 J/m²"}, "contact potential": {"bar": "missed, with an error in a change of 0.41 eV, against a bar of 0.30 and 0.82 for predicting no change", "least_change_taken_as_resolved": "0.45 eV"}}}, "warnings": ["Nothing tests how far the two crystals would react in time, or whether this interface could be grown. Other faces, endings or oxygen contents can give very different values."], "substrate": {"formula": "ScSe", "space_group": "Fm-3m", "lattice_lengths_A": [5.454, 5.454, 5.454], "face": "(100)", "cells_in_the_ending": 1, "outer_planes_before_relaxing": "ScSe, ScSe at 2.7 Å", "on_the_relaxed_bare_face": "each element's outermost atom lies at a depth of 0.0 Å for Se and 0.5 Å for Sc", "bare_work_function_eV": 3.08}, "film": {"formula": "Nb5Si3", "space_group": "I4/mcm", "lattice_lengths_A": [10.031, 10.031, 5.051], "face": "(110)", "cells_in_the_ending": 1, "outer_planes_before_relaxing": "Nb₂, Nb₂Si at 1.0 Å, Si₂ at 2.1 Å", "on_the_relaxed_bare_face": "each element's outermost atom lies at a depth of 0.0 Å for Nb and 0.6 Å for Si", "note": "The lattice lengths are the unstrained crystal's, and the bare levels the strained film's.", "bare_work_function_eV": 4.08}, "fit": "4 cells of Nb₅Si₃(110) on 10 of ScSe(100), with [1-1-1] along [011], in 148.7 Å² and 228 atoms; the film is strained by +4.0% and −0.2% in the plane and −0.9% along its normal", "values": {"work_of_separation_J_per_m2": 2.06, "shortest_distance_across_A": 2.55, "contact_potential_eV": 0.99}, "standard_errors": {}, "definitions": {"work_of_separation_J_per_m2": "The energy to part the interface into two relaxed slabs, with the film still strained.", "shortest_distance_across_A": "The shortest distance between an atom of the substrate and one of the film.", "contact_potential_eV": "The film's work function less the substrate's, on the bare faces that join."}, "search": ["the learned potential PET-MAD, with D3's dispersion, relaxed 30 placings of 3 pairs of endings, and has a work of separation of 2.24 J/m² for this one", "ScSe ends, before relaxing and in one cell of its face, in ScSe, ScSe at 2.7 Å", "Nb₅Si₃ ends, before relaxing and in one cell of its face, in Nb₂, Nb₂Si at 1.0 Å, Si₂ at 2.1 Å"], "other_endings": ["in the same DFT with Nb₅Si₃ ending in Nb₂Si₂, Nb₂ at 1.5 Å, Nb₂Si at 2.5 Å, which ranks 0.30 J/m² behind: contact potential +1.28 eV and work of separation 1.75 J/m², with a bare work function of 4.37 eV for Nb₅Si₃ and Si–Sc nearest across (its joined cell's furthest atom, of Sc, moved 1.16 Å)", "in the same DFT with Nb₅Si₃ ending in Si₂, Nb₂Si at 1.1 Å, Nb₂ at 2.1 Å, which ranks 0.58 J/m² behind: contact potential +1.80 eV and work of separation 1.56 J/m², with a bare work function of 4.89 eV for Nb₅Si₃ and Si–Sc nearest across (its joined cell's furthest atom, of Sc, moved 1.46 Å; less sure, for a rearranged joined cell)"], "bonding": "shortest distance across 2.55 Å (Nb–Se, the film's atom first); contacts within 1.17 times their covalent radii and 0.7 Å of both atoms' shortest: Nb–Se 9.4 per nm² at 2.55–2.90 Å, Si–Sc 2.7 per nm² at 2.70–3.10 Å, Nb–Sc 13.4 per nm² at 2.85–3.45 Å", "structure": {"cell_A": [[7.713, 0.0, 0.0], [0.0, 19.282, 0.0], [0.0, 0.0, 40.32]], "symbols": "Sc Se Sc Se Sc Se Sc Se Sc Se Sc Se Sc Se Sc Se Sc Se Sc Se Sc Se Sc Se Sc Se Sc Se Sc Se Sc Se Sc Se Sc Se Sc Se Sc Se Sc Se Sc Se Sc Se Sc Se Sc Se Sc Se Sc Se Sc Se Sc Se Sc Se Sc Se Sc Se Sc Se Sc Se Sc Se Sc Se Sc Se Sc Se Sc Se Sc Se Sc Se Sc Se Sc Se Sc Se Sc Se Sc Se Sc Se Sc Se Sc Se Sc Se Nb Nb Si Si Nb Nb Si Nb Nb Si Si Nb Nb Si Nb Nb Nb Nb Si Si Nb Nb Si Nb Nb Si Si Nb Nb Si Nb Nb Nb Nb Si Si Nb Nb Si Nb Nb Si Si Nb Nb Si Nb Nb Nb Nb Si Si Nb Nb Si Nb Nb Si Si Nb Nb Si Nb Nb Nb Nb Si Si Nb Nb Si Nb Nb Si Si Nb Nb Si Nb Nb Nb Nb Si Si Nb Nb Si Nb Nb Si Si Nb Nb Si Nb Nb Nb Nb Si Si Nb Nb Si Nb Nb Si Si Nb Nb Si Nb Nb Nb Nb Si Si Nb Nb Si Nb Nb Si Si Nb Nb Si Nb Nb", "substrate_atoms": 100, "positions_from_the_learned_potential_A": [[7.71, 19.27, 7.69], [1.93, 1.92, 7.34], [1.93, 1.92, 10.12], [7.71, 19.27, 10.26], [0.0, 0.0, 12.91], [1.93, 1.93, 12.91], [1.92, 1.9, 15.58], [0.01, 19.25, 15.6], [7.48, 0.11, 18.29], [1.87, 1.85, 18.28], [7.71, 3.85, 7.69], [1.93, 5.77, 7.34], [1.93, 5.77, 10.12], [7.71, 3.85, 10.26], [-0.0, 3.86, 12.91], [1.93, 5.78, 12.91], [1.94, 5.82, 15.57], [0.02, 3.86, 15.66], [0.17, 3.83, 18.81], [2.01, 5.89, 18.26], [7.71, 7.7, 7.69], [1.93, 9.63, 7.34], [1.93, 9.63, 10.12], [7.71, 7.7, 10.26], [-0.0, 7.71, 12.91], [1.93, 9.64, 12.91], [1.93, 9.68, 15.67], [0.01, 7.76, 15.72], [0.05, 7.64, 18.89], [1.95, 9.73, 18.83], [7.71, 11.56, 7.69], [1.93, 13.49, 7.34], [1.93, 13.49, 10.12], [7.71, 11.56, 10.26], [-0.0, 11.57, 12.91], [1.93, 13.5, 12.91], [1.93, 13.5, 15.64], [0.0, 11.57, 15.64], [7.54, 11.55, 18.36], [1.93, 13.5, 18.36], [7.71, 15.42, 7.69], [1.93, 17.34, 7.34], [1.93, 17.34, 10.12], [7.71, 15.42, 10.26], [-0.0, 15.43, 12.91], [1.93, 17.35, 12.91], [1.94, 17.32, 15.66], [0.01, 15.42, 15.57], [7.68, 15.29, 18.21], [1.89, 17.26, 18.83], [3.85, 19.27, 7.69], [5.78, 1.92, 7.34], [5.78, 1.92, 10.12], [3.85, 19.27, 10.26], [3.86, -0.0, 12.91], [5.78, 1.93, 12.91], [5.79, 1.91, 15.51], [3.84, 19.25, 15.72], [3.81, 0.09, 18.88], [5.66, 2.01, 18.08], [3.85, 3.85, 7.69], [5.78, 5.77, 7.34], [5.78, 5.77, 10.12], [3.85, 3.85, 10.26], [3.86, 3.86, 12.91], [5.78, 5.78, 12.91], [5.77, 5.81, 15.51], [3.83, 3.86, 15.66], [3.82, 3.96, 18.63], [5.97, 5.71, 18.07], [3.85, 7.7, 7.69], [5.78, 9.63, 7.34], [5.78, 9.63, 10.12], [3.85, 7.7, 10.26], [3.86, 7.71, 12.91], [5.78, 9.64, 12.91], [5.77, 9.67, 15.62], [3.85, 7.75, 15.6], [4.13, 7.6, 18.28], [5.77, 9.61, 18.37], [3.85, 11.56, 7.69], [5.78, 13.49, 7.34], [5.78, 13.49, 10.12], [3.85, 11.56, 10.26], [3.86, 11.57, 12.91], [5.78, 13.5, 12.91], [5.79, 13.5, 15.68], [3.85, 11.58, 15.58], [3.88, 11.7, 18.22], [5.78, 13.5, 18.5], [3.85, 15.42, 7.69], [5.78, 17.34, 7.34], [5.78, 17.34, 10.12], [3.85, 15.42, 10.26], [3.86, 15.43, 12.91], [5.78, 17.35, 12.91], [5.81, 17.33, 15.63], [3.86, 15.43, 15.65], [4.03, 15.46, 18.38], [5.81, 17.4, 18.37], [1.45, 5.06, 32.94], [0.45, 7.46, 32.94], [2.14, 9.46, 32.98], [5.53, 7.88, 32.98], [3.34, 7.1, 31.73], [6.27, 5.42, 31.73], [0.95, 6.26, 30.73], [6.32, 8.25, 30.5], [1.36, 9.09, 30.5], [4.8, 6.26, 29.62], [5.77, 3.85, 29.6], [2.37, 6.71, 28.57], [7.24, 5.81, 28.57], [7.7, 8.67, 28.37], [5.29, 7.82, 27.5], [2.39, 9.51, 27.5], [0.48, 7.47, 26.06], [1.41, 5.05, 26.06], [3.15, 7.07, 26.06], [6.46, 5.44, 26.06], [2.35, 9.5, 24.64], [5.22, 7.89, 24.62], [7.63, 8.68, 23.75], [7.1, 5.89, 23.59], [2.18, 6.62, 23.49], [5.74, 3.86, 22.7], [4.63, 6.2, 22.66], [1.23, 9.2, 21.52], [6.09, 8.2, 21.62], [0.49, 6.53, 21.3], [5.89, 5.42, 20.61], [3.01, 6.65, 20.71], [7.23, 9.88, 32.94], [6.23, 12.28, 32.94], [0.22, 14.28, 32.98], [3.61, 12.7, 32.98], [1.41, 11.92, 31.73], [4.34, 10.24, 31.73], [6.73, 11.08, 30.73], [4.39, 13.07, 30.5], [7.15, 13.91, 30.5], [2.88, 11.08, 29.62], [3.84, 8.67, 29.6], [0.44, 11.53, 28.57], [5.31, 10.63, 28.57], [5.77, 13.49, 28.37], [3.36, 12.64, 27.5], [0.46, 14.33, 27.5], [6.27, 12.29, 26.06], [7.2, 9.87, 26.06], [1.22, 11.89, 26.06], [4.53, 10.26, 26.06], [0.46, 14.34, 24.64], [3.37, 12.64, 24.64], [5.77, 13.49, 23.74], [5.29, 10.61, 23.5], [0.4, 11.55, 23.52], [3.65, 8.6, 22.54], [2.85, 11.08, 22.59], [7.13, 13.99, 21.52], [4.42, 12.99, 21.52], [6.72, 11.15, 21.24], [4.17, 10.08, 20.53], [1.56, 11.94, 20.55], [5.3, 14.7, 32.94], [4.3, 17.1, 32.94], [6.0, 19.1, 32.98], [1.68, 17.52, 32.98], [7.19, 16.74, 31.73], [2.42, 15.06, 31.73], [4.8, 15.9, 30.73], [2.46, 17.89, 30.5], [5.22, 18.73, 30.5], [0.95, 15.9, 29.62], [1.91, 13.49, 29.6], [6.23, 16.35, 28.57], [3.38, 15.45, 28.57], [3.84, 18.31, 28.37], [1.43, 17.46, 27.5], [6.25, 19.15, 27.5], [4.34, 17.11, 26.06], [5.27, 14.69, 26.06], [7.0, 16.71, 26.06], [2.61, 15.08, 26.06], [6.32, 19.09, 24.63], [1.48, 17.48, 24.64], [3.9, 18.3, 23.75], [3.43, 15.43, 23.52], [6.25, 16.37, 23.5], [1.91, 13.49, 22.59], [0.97, 15.9, 22.59], [5.45, 18.77, 21.62], [2.6, 17.78, 21.52], [4.82, 15.84, 21.24], [2.27, 15.04, 20.55], [7.38, 16.9, 20.53], [3.38, 0.24, 32.94], [2.37, 2.64, 32.94], [4.07, 4.64, 32.98], [7.46, 3.06, 32.98], [5.26, 2.28, 31.73], [0.49, 0.6, 31.73], [2.88, 1.44, 30.73], [0.53, 3.43, 30.5], [3.29, 4.27, 30.5], [6.73, 1.44, 29.62], [7.7, 18.31, 29.6], [4.3, 1.89, 28.57], [1.45, 0.99, 28.57], [1.91, 3.85, 28.37], [7.21, 3.0, 27.5], [4.32, 4.69, 27.5], [2.41, 2.64, 26.06], [3.34, 0.23, 26.06], [5.08, 2.25, 26.06], [0.68, 0.62, 26.06], [4.29, 4.7, 24.73], [7.25, 3.01, 24.72], [1.93, 3.84, 23.86], [1.64, 1.08, 23.5], [4.42, 1.82, 23.6], [0.18, 18.38, 22.54], [6.88, 1.48, 22.67], [3.33, 3.92, 21.71], [0.44, 3.75, 21.78], [3.35, 1.14, 21.32], [0.83, 1.07, 20.73], [5.65, 2.29, 20.61]], "relaxed_positions_A": [[7.71, 19.27, 7.69], [1.93, 1.92, 7.34], [1.93, 1.92, 10.12], [7.71, 19.27, 10.26], [0.0, 0.0, 12.91], [1.93, 1.93, 12.91], [1.91, 1.87, 15.59], [0.01, 19.25, 15.61], [7.49, 0.1, 18.3], [1.88, 1.86, 18.28], [7.71, 3.85, 7.69], [1.93, 5.77, 7.34], [1.93, 5.77, 10.12], [7.71, 3.85, 10.26], [0.0, 3.86, 12.91], [1.93, 5.78, 12.91], [1.95, 5.84, 15.59], [0.03, 3.86, 15.68], [0.13, 3.81, 18.73], [1.98, 5.88, 18.27], [7.71, 7.7, 7.69], [1.93, 9.63, 7.34], [1.93, 9.63, 10.12], [7.71, 7.7, 10.26], [0.0, 7.71, 12.91], [1.93, 9.64, 12.91], [1.94, 9.67, 15.86], [0.0, 7.75, 15.71], [0.06, 7.65, 18.94], [1.97, 9.76, 18.81], [7.71, 11.56, 7.69], [1.93, 13.49, 7.34], [1.93, 13.49, 10.12], [7.71, 11.56, 10.26], [0.0, 11.57, 12.91], [1.93, 13.5, 12.91], [1.93, 13.5, 15.7], [-0.0, 11.56, 15.63], [7.57, 11.55, 18.33], [1.92, 13.5, 18.39], [7.71, 15.42, 7.69], [1.93, 17.34, 7.34], [1.93, 17.34, 10.12], [7.71, 15.42, 10.26], [0.0, 15.43, 12.91], [1.93, 17.35, 12.91], [1.92, 17.33, 15.86], [0.01, 15.42, 15.57], [7.67, 15.29, 18.2], [1.88, 17.24, 18.81], [3.85, 19.27, 7.69], [5.78, 1.92, 7.34], [5.78, 1.92, 10.12], [3.85, 19.27, 10.26], [3.86, 0.0, 12.91], [5.78, 1.93, 12.91], [5.79, 1.91, 15.55], [3.85, 19.24, 15.72], [3.79, 0.07, 18.93], [5.65, 2.0, 18.12], [3.85, 3.85, 7.69], [5.78, 5.77, 7.34], [5.78, 5.77, 10.12], [3.85, 3.85, 10.26], [3.86, 3.86, 12.91], [5.78, 5.78, 12.91], [5.77, 5.8, 15.55], [3.83, 3.85, 15.67], [3.78, 3.95, 18.65], [5.95, 5.72, 18.12], [3.85, 7.7, 7.69], [5.78, 9.63, 7.34], [5.78, 9.63, 10.12], [3.85, 7.7, 10.26], [3.86, 7.71, 12.91], [5.78, 9.64, 12.91], [5.74, 9.66, 15.66], [3.85, 7.75, 15.62], [4.09, 7.61, 18.31], [5.76, 9.62, 18.4], [3.85, 11.56, 7.69], [5.78, 13.49, 7.34], [5.78, 13.49, 10.12], [3.85, 11.56, 10.26], [3.86, 11.57, 12.91], [5.78, 13.5, 12.91], [5.78, 13.5, 15.64], [3.84, 11.58, 15.57], [3.88, 11.7, 18.21], [5.78, 13.5, 18.38], [3.85, 15.42, 7.69], [5.78, 17.34, 7.34], [5.78, 17.34, 10.12], [3.85, 15.42, 10.26], [3.86, 15.43, 12.91], [5.78, 17.35, 12.91], [5.83, 17.33, 15.66], [3.85, 15.44, 15.63], [4.0, 15.45, 18.35], [5.8, 17.38, 18.41], [1.45, 5.06, 33.02], [0.45, 7.46, 33.01], [2.15, 9.46, 33.05], [5.54, 7.88, 33.05], [3.34, 7.1, 31.8], [6.28, 5.42, 31.8], [0.95, 6.26, 30.8], [6.32, 8.25, 30.57], [1.37, 9.09, 30.57], [4.81, 6.26, 29.69], [5.77, 3.85, 29.67], [2.38, 6.71, 28.65], [7.24, 5.81, 28.65], [7.7, 8.67, 28.44], [5.29, 7.82, 27.57], [2.4, 9.51, 27.57], [0.49, 7.47, 26.13], [1.42, 5.05, 26.13], [3.15, 7.07, 26.13], [6.47, 5.44, 26.13], [2.34, 9.51, 24.69], [5.23, 7.87, 24.65], [7.63, 8.69, 23.78], [7.11, 5.86, 23.65], [2.17, 6.64, 23.56], [5.76, 3.85, 22.76], [4.61, 6.21, 22.7], [1.19, 9.26, 21.56], [6.08, 8.2, 21.67], [0.48, 6.56, 21.37], [5.89, 5.4, 20.65], [2.97, 6.6, 20.73], [7.24, 9.88, 33.02], [6.23, 12.28, 33.01], [0.22, 14.28, 33.05], [3.61, 12.7, 33.05], [1.41, 11.92, 31.8], [4.35, 10.24, 31.8], [6.74, 11.08, 30.8], [4.39, 13.07, 30.57], [7.15, 13.91, 30.57], [2.88, 11.08, 29.69], [3.84, 8.67, 29.67], [0.45, 11.53, 28.65], [5.31, 10.63, 28.65], [5.77, 13.49, 28.44], [3.36, 12.64, 27.57], [0.47, 14.33, 27.57], [6.27, 12.29, 26.13], [7.2, 9.87, 26.13], [1.22, 11.89, 26.13], [4.54, 10.26, 26.13], [0.47, 14.35, 24.69], [3.37, 12.62, 24.69], [5.77, 13.49, 23.8], [5.3, 10.59, 23.57], [0.37, 11.57, 23.59], [3.62, 8.58, 22.56], [2.83, 11.08, 22.64], [7.15, 14.02, 21.62], [4.4, 12.97, 21.62], [6.7, 11.16, 21.28], [4.13, 10.1, 20.59], [1.53, 11.98, 20.6], [5.31, 14.7, 33.02], [4.31, 17.1, 33.01], [6.0, 19.1, 33.05], [1.68, 17.52, 33.05], [7.2, 16.74, 31.8], [2.42, 15.06, 31.8], [4.81, 15.9, 30.8], [2.46, 17.89, 30.57], [5.22, 18.73, 30.57], [0.95, 15.9, 29.69], [1.92, 13.49, 29.67], [6.23, 16.35, 28.65], [3.38, 15.45, 28.65], [3.84, 18.31, 28.44], [1.43, 17.46, 27.57], [6.25, 19.16, 27.57], [4.34, 17.11, 26.13], [5.27, 14.69, 26.13], [7.01, 16.71, 26.13], [2.61, 15.09, 26.13], [6.32, 19.11, 24.65], [1.49, 17.48, 24.69], [3.91, 18.29, 23.78], [3.47, 15.41, 23.59], [6.25, 16.39, 23.57], [1.92, 13.49, 22.65], [1.01, 15.9, 22.65], [5.47, 18.78, 21.67], [2.65, 17.72, 21.56], [4.85, 15.83, 21.28], [2.3, 15.0, 20.6], [7.42, 16.88, 20.59], [3.38, 0.24, 33.02], [2.38, 2.64, 33.01], [4.08, 4.64, 33.05], [7.47, 3.06, 33.05], [5.27, 2.28, 31.8], [0.49, 0.6, 31.8], [2.88, 1.44, 30.8], [0.54, 3.43, 30.57], [3.3, 4.27, 30.57], [6.74, 1.44, 29.69], [7.7, 18.31, 29.67], [4.3, 1.89, 28.65], [1.46, 0.99, 28.65], [1.92, 3.85, 28.44], [7.22, 3.0, 27.57], [4.32, 4.69, 27.57], [2.42, 2.65, 26.13], [3.35, 0.23, 26.13], [5.08, 2.25, 26.13], [0.68, 0.62, 26.13], [4.3, 4.71, 24.78], [7.25, 2.99, 24.78], [1.92, 3.84, 23.89], [1.66, 1.06, 23.56], [4.42, 1.84, 23.66], [0.21, 18.39, 22.57], [6.92, 1.48, 22.7], [3.37, 3.92, 21.76], [0.45, 3.76, 21.79], [3.36, 1.13, 21.37], [0.87, 1.09, 20.74], [5.65, 2.31, 20.65]], "largest_force_eV_per_A": 0.072}, "run_times": ["structure search with the learned potential PET-MAD and D3 (228 atoms): 485 s on 16 vCPUs (AMD EPYC).", "r²SCAN+rVV10 relaxation of a slab in our DFT code, 7 runs (100 to 228 atoms): 110 to 1,428 s each on 16 vCPUs (Intel Xeon).", "r²SCAN+rVV10 single point of a slab in our DFT code, 3 runs (228 atoms): 242 to 395 s each on 60 vCPUs (Intel Xeon).", "r²SCAN+rVV10 single point of a slab in our DFT code, 4 runs (100 to 128 atoms): 57 to 157 s each on 16 vCPUs (Intel Xeon)."]}